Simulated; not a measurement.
{"formula": "K3ReCl2F6", "space_group": "C2/m", "property": "relaxed structure and formation energy", "method": {"name": "r²SCAN", "program": "dft", "known_error": "On oxides and halides in our tests, it missed measured formation enthalpies by 0.07 eV per atom and volumes by 1% on average. Its competing phases and elements may have used any of our builds. Put on one zero, their energies agreed within 0.13 meV per atom in nine of ten, but about one magnetic run in fifty ended in another state."}, "notes": ["The values with spin–orbit coupling rest on a further run, with no atom moved and the spins started along c. All the others leave it out.", "The hull is built from a list of measured and predicted phases of these elements, in the same method. Most of those were relaxed by a learned potential and then loosely by DFT, which in a few left the potential's cell as it was.", "In our tests the cohesive energies of 22 transition metals missed by 0.4 eV per atom on average, and a compound carries its elements' errors in proportion.", "A label such as K1 counts that element's sites, in the structure's order.", "The formation energy is relative to bcc K, hcp Re, Cl₂ molecules and F₂ molecules.", "Our list of phases has no other structure of this formula, so none was compared.", "The magnetic orders were compared without spin–orbit coupling, which is strong on Re, and can change which is lowest.", "r²SCAN can choose the wrong magnetic order, or give one to a crystal that really has none."], "caution": "Some of these results are doubtful; see the notes after them.", "values": {"formation_energy_eV_per_atom": -2.47, "energy_above_hull_meV_per_atom": 58, "cohesive_energy_eV_per_atom": 3.97, "band_gap_eV": 0.52, "gap_is_direct": true, "least_direct_gap_eV": 0.52, "density_g_per_cm3": 3.39, "volume_Å3_per_atom": 19.92, "magnetic_order": "ferromagnetic", "kind_of_order_is_decided_in_this_method": false, "net_moment_μB_per_formula_unit": 2.0, "formation_energy_with_spin_orbit_eV_per_atom": -2.468, "band_gap_with_spin_orbit_eV": 0.48, "dimensions_of_bonding": 3, "is_polar": false, "nearest_neighbours_Å": {"Re–F": 1.88, "K–F": 2.88, "K–Cl": 3.09}, "neighbours": {"K1": "4 F at 2.97 Å and 4 Cl (2 at 3.11 and 2 at 3.17 Å) [KF₄Cl₄ hexagonal bipyramid]", "K2": "4 F (2 at 2.88 and 2 at 3.01 Å) and 4 Cl (2 at 3.09 and 2 at 3.29 Å) [KF₄Cl₄ hexagonal bipyramid]", "Re": "6 F (4 at 1.88 and 2 at 1.94 Å) [ReF₆ octahedron]", "Cl": "6 K at 3.09 to 3.29 Å", "F1": "1 Re at 1.94 Å and 2 K at 2.88 Å", "F2": "1 Re at 1.88 Å and 2 K at 2.97 and 3.01 Å"}, "shortest_distances_of_other_pairs_Å": {"K–K": 3.97}, "lowest_mixture_of_other_formulas": [{"formula": "K2ReF7", "space_group": "P2_1/c", "share_of_atoms": 0.556, "formation_energy_eV_per_atom": -2.771, "structure_is_by_analogy": true}, {"formula": "KCl", "space_group": "Fm-3m", "share_of_atoms": 0.167, "formation_energy_eV_per_atom": -2.238, "structure_is_from": "the Materials Project"}, {"formula": "K2ReF8", "space_group": "Pnma", "share_of_atoms": 0.153, "formation_energy_eV_per_atom": -2.739, "structure_is_from": "the Materials Project"}, {"formula": "K2ReCl6", "space_group": "Fm-3m", "share_of_atoms": 0.125, "formation_energy_eV_per_atom": -1.579, "structure_is_from": "the Materials Project"}], "energy_above_that_mixture_meV_per_atom": 58}, "structure": {"cell": {"a": 13.736, "b": 7.945, "c": 4.384, "beta": 88.19}, "sites": [["K", "2a", 0, 0, 0], ["K", "4e", 0.25, 0.25, 0], ["Re", "2d", 0, 0.5, 0.5], ["Cl", "4i", 0.1634, 0, 0.4744], ["F", "4i", 0.3823, 0, 0.7544], ["F", "8j", 0.056, 0.3319, 0.738]], "relaxed_in": "r²SCAN", "before_relaxation": {"source": "a calculated one from the Alexandria database", "space_group": "C2/m", "cell": {"a": 15.687, "b": 7.729, "c": 4.576, "beta": 106.21}, "sites": [["K", "2a", 0, 0, 0], ["K", "4e", 0.25, 0.25, 0], ["Re", "2d", 0, 0.5, 0.5], ["Cl", "4i", 0.1838, 0, 0.438], ["F", "4i", 0.4031, 0, 0.6686], ["F", "8j", 0.0587, 0.3169, 0.7731]]}}, "notes_on_the_results": {"notes": ["DFT reaches this structure both by itself and after a learned potential has taken the relaxation's first steps. No distortion of lower symmetry was looked for, except any that an order of spins or orbitals brings, so the crystal may be unstable against one.", "The crystal's relaxation moved far from the starting structure.", "The magnetic order is undecided, since the lowest states are too close to rank with confidence.", "The band gap is direct, at the zone-boundary point k = (1, 0, 0). Both edges of the gap belong to the majority spin. The conduction bands are as low at a point near k = (0.83, 0.32, −0.27), to within 0.01 eV. Here k is in the reciprocal axes of the conventional cell.", "The starting and relaxed structures are both distorted forms of one more symmetric crystal, but about different axes of it. So the two cells' axes are turned against each other, and their lengths and sites can't be compared one by one. The given structure, and any values by direction, are those of one domain of that distortion. A mixture of domains, or warmth, could average the distortion out.", "Without a U, the gap in r²SCAN of a compound with moments on an open d shell can be several times too narrow."]}, "run_times": {"relaxation_and_ground_state": ["The learned potential PET-MAD, first guess at the structure, which DFT may not use (12 atoms): 19 s on 4 vCPUs (AMD EPYC).", "r²SCAN single point, 13 runs (12 atoms): from 13 s (48 k-points, spin-polarised, light settings) to 27 s (72 k-points, spin-polarised, light settings) on 4 vCPUs (Intel Xeon), summing to 4.3 min.", "r²SCAN single point, 20 runs (spin-polarised): from 8 s (24 atoms, 24 k-points, light settings) to 38 s (24 atoms, 96 k-points) on 16 vCPUs (Intel Xeon), summing to 4.8 min.", "r²SCAN relaxation, 15 runs (spin-polarised): from 6 s (12 atoms, 36 k-points, 2 steps) to 78 s (24 atoms, 144 k-points, 2 steps) on 16 vCPUs (Intel Xeon), summing to 8.3 min.", "r²SCAN single point with band energies, 3 runs (12 atoms, spin-polarised): from 13 s (60 k-points, bands at 20 k-points) to 45 s (180 k-points, bands at 288 k-points) on 16 vCPUs (Intel Xeon), summing to 80 s.", "r²SCAN+SOC single point with band energies (12 atoms, 60 k-points, bands at 20 k-points): 38 s on 16 vCPUs (Intel Xeon).", "Together these used 4.3 vCPU-hours."]}}